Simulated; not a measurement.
{"formula": "K3Mn2SnCl9", "space_group": "P-3m1", "property": "effective masses", "method": {"name": "r²SCAN+U+rVV10 without spin–orbit coupling or phonons, as the bare bands' conductivity masses, averaged over each edge's carriers at 300 K", "program": "The DFT code and BoltzTraP2 26.3.1", "known_error": "We have no test on magnets, whose masses depend strongly on the functional and the U."}, "notes": ["A carrier's mass is the harmonic mean over directions.", "The distance to the next band is the least at one k-point, among the states within 0.1 eV of the edge.", "Spin–orbit coupling on its heavy atoms can change the masses markedly.", "The moments are held in their order, which a real crystal may have lost at 300 K. Another order, even of nearly the same energy, can halve or double a heavy mass.", "These masses can depend strongly on the U, and with the same U two codes differed by a quarter in one of our tests. Real carriers in such a crystal may hop as small polarons, which are left out.", "The remaining notes are on the crystal's structure and ground state.", "In our tests on five chlorides and bromides, the gap in r²SCAN with a U was up to 1.5 eV too narrow.", "With spin–orbit coupling a gap in r²SCAN+U+rVV10 is usually too narrow, so it needn't be nearer the real one than the gap without.", "r²SCAN+U+rVV10 can choose the wrong magnetic order, or give one to a crystal that really has none."], "caution": "Some of these results are doubtful; see the notes after them.", "structure": {"cell": {"a": 7.202, "c": 9.226}, "sites": [["K", "1a", 0, 0, 0], ["K", "2d", "1/3", "2/3", 0.2884], ["Mn", "2d", "1/3", "2/3", 0.8428], ["Sn", "1b", 0, 0, 0.5], ["Cl", "3e", 0.5, 0, 0], ["Cl", "6i", 0.1704, 0.8296, 0.6895]], "relaxed_in": "r²SCAN+U+rVV10 (U = 1.7 eV on Mn)", "starting_structure": "a calculated one from the Alexandria database"}, "values": {"electron_mass_mₑ": 1.2, "electron_masses_by_direction_mₑ": {"in the ab plane": 1.2, "along c": 1.1}, "electron_density_of_states_mass_mₑ": 3.7, "effective_density_of_conduction_states_at_300_K_per_cm3": 1.8e+20, "conduction_bottom_at": "H", "distance_to_the_next_conduction_band_of_its_spin_eV": 0.33, "hole_mass_mₑ": 1.6, "hole_masses_by_direction_mₑ": {"in the ab plane": 1.1, "along c": 6.5}, "hole_density_of_states_mass_mₑ": 2.5, "effective_density_of_valence_states_at_300_K_per_cm3": 9.6e+19, "valence_top_at": "K", "distance_to_the_next_valence_band_of_its_spin_eV": 1.08}, "ground_state": {"method": "r²SCAN+U+rVV10", "program": "dft", "energy_above_hull_meV_per_atom": 63, "magnetic_order": "antiferromagnetic"}, "notes_on_the_results": {"notes": ["HSE06 puts the conduction bottom at A, so the electrons' masses may differ from these.", "The remaining notes are on the crystal's structure and ground state.", "In rougher runs, whose k-points may differ, another magnetic order lies only 2.8 meV per Mn above the one that is given, and has a gap in r²SCAN+U+rVV10 that is about 0.3 eV narrower."]}, "run_times": {"this_property": ["r²SCAN+U+rVV10 single point with band energies, 5 runs (15 atoms, 100 k-points, spin-polarised): from 23 s (bands at 24 k-points) to 2.2 min (bands at 320 k-points) on 16 vCPUs (Intel Xeon), summing to 6.0 min.", "BoltzTraP2, band interpolation and Boltzmann transport (15 atoms, 8 bands, 386 irreducible k-points): 4 s on 4 vCPUs (Intel Xeon).", "Together these used 96 vCPU-minutes."]}}